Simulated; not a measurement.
{"formula": "Fe2Ga9", "space_group": "P2_1/c", "property": "Bader charges", "method": {"name": "r²SCAN, with Bader's analysis of the density", "program": "our DFT code", "known_error": "In our tests on over 100 crystals, our DFT code's and VASP's mean charges of an element differed by 0.01 e in the median, and by about 0.3 e at most, in perchlorates, where our DFT code's match a calculation with all the electrons."}, "notes": ["Sites are numbered by element in the order of the structure's list, and are given only where an element's atoms differ by 0.05 e or more.", "A Bader charge is not an oxidation state: in a salt it's usually smaller, and in an alloy it also counts how the atoms share the space.", "Our own script averages the atoms' charges, and gives any maximum of the density on a bond between two like atoms of a non-metal or metalloid to those atoms.", "Electrons between the atoms, as in an electride, count as an atom's unless the density has a maximum there.", "The remaining notes are on the crystal's structure and ground state.", "r²SCAN puts the magnetic metals Cr, Fe and Co too low in energy beside many of their compounds, so one that has been made can seem unstable, most of all where that element is among its competing phases.", "r²SCAN can give a metal moments that are too large, or that the real one lacks, and can choose the wrong order."], "values": {"mean_charges_e": {"Fe": -0.32, "Ga": 0.07}, "charges_of_unlike_sites_e": {"Ga1": 0.16, "Ga2": 0.13, "Ga3": 0.05, "Ga4": -0.04, "Ga5": 0.1}, "mean_basin_volumes_Å3": {"Fe": 13.1, "Ga": 16.3}}, "structure": {"cell": {"a": 6.383, "b": 6.205, "c": 8.751, "beta": 92.36}, "sites": [["Fe", "4e", 0.2545, 0.1275, 0.8328], ["Ga", "2a", 0, 0, 0], ["Ga", "4e", 0.0783, 0.6853, 0.2143], ["Ga", "4e", 0.2513, 0.1359, 0.5543], ["Ga", "4e", 0.3789, 0.6838, 0.502], ["Ga", "4e", 0.4076, 0.0147, 0.2737]], "relaxed_in": "r²SCAN", "starting_structure": "a guess, made by putting other elements into a known structure and scaling its cell"}, "ground_state": {"method": "r²SCAN", "program": "our DFT code", "energy_above_hull_meV_per_atom": 72, "magnetic_order": "antiferromagnetic"}, "run_times": {"this_property": ["Our DFT code, r²SCAN single point with Bader charges (44 atoms, 140 k-points, spin-polarised): 4.8 min on 16 vCPUs (AMD EPYC)."]}}